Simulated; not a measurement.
{"formula": "Mg2Ni3O8", "space_group": "C2/m", "property": "spin–orbit splittings at the band edges", "method": {"name": "r²SCAN with spin–orbit coupling", "program": "dft", "known_error": "In our tests on 11 semiconductors with no atom heavier than tellurium, r²SCAN's split-off energies were typically 5% under the measured ones (in Carrier and Wei, arXiv:cond-mat/0403409), while its gaps are usually too narrow, and its spin splittings have had only one test against measurement (Sakano et al., arXiv:1205.3005)."}, "notes": ["The bands, and so the gap, were made self-consistent with spin–orbit coupling, with no atom moved.", "The crystal has an inversion, which with time reversal keeps every level twofold, so no band's spins are split.", "Coordinates of k are in the reciprocal axes of the conventional cell.", "The remaining notes are on the crystal's structure and ground state.", "In a compound of low-spin Fe, Co or Ni without moments, the gap in r²SCAN+U can be too wide as well as too narrow."], "caution": "The crystal's structure or ground state is in some doubt; see the notes after the results.", "values": {"r²SCAN_gap_without_the_coupling_eV": 1.17, "r²SCAN_gap_with_the_coupling_eV": 1.16, "valence_top_at": "near k = (0.02, 0.6, 0)", "conduction_bottom_at": "near k = (0.02, 0.43, 0.3)", "valence_spin_splitting_meV": 0, "valence_spin_splitting_coefficient_α_eV_Å": 0, "conduction_spin_splitting_meV": 0, "conduction_spin_splitting_coefficient_α_eV_Å": 0}, "structure": {"cell": {"a": 9.949, "b": 5.584, "c": 4.742, "beta": 108.07}, "sites": [["Mg", "4i", 0.2804, 0, 0.8562], ["Ni", "2a", 0, 0, 0], ["Ni", "4h", 0, 0.2544, 0.5], ["O", "4i", 0.103, 0, 0.402], ["O", "4i", 0.3918, 0, 0.564], ["O", "8j", 0.1122, 0.2263, 0.8911]], "relaxed_in": "r²SCAN+U (U = 2.4 eV on Ni)", "starting_structure": "a calculated one from the Alexandria database"}, "ground_state": {"method": "r²SCAN+U", "program": "dft", "energy_above_hull_meV_per_atom": 74, "magnetic_order": "none"}, "notes_on_the_results": {"notes": ["Without the coupling, neither edge is a threefold level that lies clear of the other bands, so no split-off energy is given.", "The remaining notes are on the crystal's structure and ground state.", "Learned potentials relaxed some other structures of this formula and put them higher, and DFT didn't calculate them, so one may still be lower."]}, "run_times": {"this_property": ["r²SCAN single point, 2 runs (13 atoms): 6 s (64 k-points) and 16 s (320 k-points) on 4 vCPUs (AMD EPYC).", "r²SCAN single point with band energies (13 atoms, 64 k-points, bands at 144 k-points): 10 s on 16 vCPUs (AMD EPYC).", "r²SCAN single point with band energies (13 atoms, 64 k-points, bands at 44 k-points): 12 s on 4 vCPUs (AMD EPYC).", "r²SCAN+SOC single point with band energies (13 atoms, 64 k-points, with a search for the band edges over many further k-points): 10 s on 16 vCPUs (AMD EPYC).", "Together these used 7.6 vCPU-minutes."]}}